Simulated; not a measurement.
{"formula": "CaRh4As2", "space_group": "P4_2/mnm", "property": "Bader charges", "method": {"name": "r²SCAN, with Bader's analysis of the density", "program": "our DFT code", "known_error": "In our tests on over 100 crystals, our DFT code's and VASP's mean charges of an element differed by 0.01 e in the median, and by about 0.3 e at most, in perchlorates, where our DFT code's match a calculation with all the electrons."}, "notes": ["A Bader charge is not an oxidation state: in a salt it's usually smaller, and in an alloy it also counts how the atoms share the space.", "Our own script averages the atoms' charges, and gives any maximum of the density on a bond between two like atoms of a non-metal or metalloid to those atoms.", "Electrons between the atoms, as in an electride, count as an atom's unless the density has a maximum there."], "values": {"mean_charges_e": {"Ca": 1.42, "Rh": -0.26, "As": -0.19}, "mean_basin_volumes_Å3": {"Ca": 12.8, "Rh": 16.8, "As": 16.8}}, "structure": {"cell": {"a": 7.727, "c": 3.803}, "sites": [["Ca", "2a", 0, 0, 0], ["Rh", "8i", 0.1659, 0.5738, 0], ["As", "4f", 0.2692, 0.2692, 0]], "relaxed_in": "r²SCAN", "starting_structure": "a calculated one from the Alexandria database"}, "ground_state": {"method": "r²SCAN", "program": "our DFT code", "energy_above_hull_meV_per_atom": 35, "magnetic_order": "none"}, "run_times": {"this_property": ["Our DFT code, r²SCAN single point with Bader charges (14 atoms, 400 k-points): 45 s on 4 vCPUs (AMD EPYC)."]}}